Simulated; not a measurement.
{"formula": "SiC", "space_group": "F-43m", "property": "the elastic constants, and the bulk, shear and Young's moduli", "method": {"name": "small strains, starting from the crystal as relaxed in PBEsol", "program": "our DFT code", "run_in": "PBEsol", "as_run": ["Our DFT code strained the relaxed crystal, in PBEsol."], "in_general": "The cell is strained slightly along each independent direction, its atoms are relaxed, and the elastic constants are read from the stresses, in the ground state's own method and magnetic order. The moduli are Hill's means for a dense polycrystal at 0 K. They say how a perfect crystal gives at first, and nothing of when it yields or breaks. Our DFT code, VASP or ABINIT gives the forces and stresses, and our own scripts fit the constants to them. Outside our DFT code they also relax the atoms, and they correct VASP's stress for its cutoff."}, "notes": ["Our DFT code strained the relaxed crystal, in PBEsol."], "values": {"bulk_modulus_in_GPa": 222, "shear_modulus_in_GPa": 187, "Young's_modulus_in_GPa": 437}, "structure": {"cell": {"a": 4.357}, "sites": [["Si", "4a", 0, 0, 0], ["C", "4c", 0.25, 0.25, 0.25]], "relaxed_in": "PBEsol", "starting_structure": "a measured one from the Crystallography Open Database"}, "notes_on_the_results": {"notes": ["Elastic constants in GPa (atoms relaxed under strains of about 1%): C₁₁ = 390, C₁₂ = 138, C₄₄ = 243.", "A polycrystal, by Hill's mean: bulk modulus 222 GPa, shear modulus 187 GPa, Young's modulus 437 GPa, Poisson's ratio 0.17."]}, "run_times": {"this_calculation": ["Our DFT code, PBEsol relaxation in a fixed cell for the elastic constants, 2 runs (2 atoms, 10×10×10 k-mesh, 3 steps): 3 s each on 4 vCPUs (Intel Xeon)."]}}